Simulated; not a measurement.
{"formula": "CaBi2SnO8", "space_group": "Cmmm", "property": "phonon spectrum", "method": {"name": "harmonic phonons by finite displacements in r²SCAN", "program": "The DFT code for the forces and phonopy 4.13 for the interpolation, with our own scripts for the force constants and sums", "known_error": "In our tests on crystals that r²SCAN makes metals without moments, the entropy at 298 K was typically 2% from the measured one and at worst 13% too low (13 crystals), the highest optical frequency at Γ, without any longitudinal shift, typically 4% and at worst 14% (14), and the zone's boundary wasn't tested."}, "notes": ["The force constants are from frozen waves at 6 distinct wavevectors, on a superlattice that is at least 9 Å across.", "The electrons are smeared by 0.15 eV, which weakens any anomaly that comes from the Fermi surface.", "The sums over the modes are given whether or not the crystal survives to each temperature, and leave out anharmonicity, thermal expansion and the electrons' part.", "The k-points can move a metal's low modes far: in our tests a denser mesh raised one by half in one metal, and made a large imaginary one real in another.", "An instability that the Fermi surface causes between the calculated wavevectors could be missed, as could a weak one to a uniform strain.", "The Debye temperature is that of a Debye spectrum with the same mean frequency, and can lie far from the usual one, which rests on the sound waves.", "A negative frequency is an imaginary one.", "Wavevectors q are in the reciprocal axes of the conventional cell.", "The vibrations are calculated without spin–orbit coupling, which can shift them with such heavy atoms.", "The remaining notes are on the crystal's structure and ground state.", "The ground state's two gaps alone don't show whether spin–orbit coupling has inverted the bands.", "The gap of an oxide of Zn, Cd, In or tetravalent Sn in r²SCAN is often half the real one."], "caution": "Some of these results are doubtful; see the notes after them.", "structure": {"cell": {"a": 6.79, "b": 7.122, "c": 6.729}, "sites": [["Ca", "2a", 0, 0, 0], ["Bi", "4l", 0, 0.5, 0.2515], ["Sn", "2d", 0, 0, 0.5], ["O", "4i", 0, 0.3181, 0], ["O", "4j", 0, 0.3016, 0.5], ["O", "8o", 0.1976, 0, 0.2716]], "relaxed_in": "r²SCAN", "starting_structure": "a calculated one from the Alexandria database"}, "values": {"has_imaginary_modes": false, "highest_frequency_cm-1": 719, "optical_frequencies_at_gamma_cm-1": [67, 82, 123, 127, 147, 165, 176, 194, 199, 207, 219, 221, 241, 251, 280, 299, 326, 381, 387, 429, 435, 482, 486, 491, 509, 512, 523, 530, 566, 597, 633, 649, 691], "frequencies_at_zone_boundary_cm-1": {"q = (1, 0, 1/2)": [42, 76, 86, 91, 124, 150, 157, 157, 165, 168, 180, 184, 194, 199, 243, 246, 263, 270, 286, 303, 408, 420, 431, 446, 446, 476, 486, 487, 490, 518, 564, 600, 600, 644, 674, 700], "q = (0, 0, 1/2)": [54, 59, 74, 83, 120, 134, 142, 143, 151, 175, 176, 195, 201, 204, 239, 256, 257, 258, 266, 321, 412, 417, 441, 471, 483, 486, 500, 511, 522, 544, 565, 576, 598, 631, 670, 683], "q = (1, 0, 0)": [56, 57, 59, 72, 106, 127, 131, 153, 159, 172, 182, 192, 205, 222, 225, 247, 261, 299, 313, 324, 388, 389, 432, 448, 450, 472, 482, 485, 498, 517, 562, 589, 600, 647, 654, 718], "q = (1/2, 1/2, 0)": [72, 77, 101, 107, 110, 132, 133, 134, 153, 182, 188, 200, 201, 216, 220, 225, 270, 296, 305, 324, 380, 381, 417, 439, 451, 452, 478, 481, 508, 548, 555, 582, 618, 656, 670, 707], "q = (1/2, 1/2, 1/2)": [87, 100, 103, 108, 125, 128, 138, 150, 180, 184, 188, 192, 204, 210, 218, 235, 260, 275, 284, 292, 402, 413, 418, 442, 445, 452, 474, 476, 532, 548, 553, 590, 631, 647, 663, 697]}, "dispersion_cm-1": {"(ζ, 0, 0)": {"ζ = 0": [0, 0, 0, 67, 82, 123, 127, 147, 165, 176, 194, 199, 207, 219, 221, 241, 251, 280, 299, 326, 381, 387, 429, 435, 482, 486, 491, 509, 512, 523, 530, 566, 597, 633, 649, 691], "ζ = 1/2*": [60, 67, 72, 115, 115, 136, 136, 145, 179, 181, 186, 203, 205, 216, 221, 237, 259, 276, 324, 325, 378, 384, 417, 436, 450, 470, 479, 484, 514, 521, 552, 583, 626, 657, 667, 700], "ζ = 1": [56, 57, 59, 72, 106, 127, 131, 153, 159, 172, 182, 192, 205, 222, 225, 247, 261, 299, 313, 324, 388, 389, 432, 448, 450, 472, 482, 485, 498, 517, 562, 589, 600, 647, 654, 718]}, "(0, ζ, 0)": {"ζ = 0": [0, 0, 0, 67, 82, 123, 127, 147, 165, 176, 194, 199, 207, 219, 221, 241, 251, 280, 299, 326, 381, 387, 429, 435, 482, 486, 491, 509, 512, 523, 530, 566, 597, 633, 649, 691], "ζ = 1/2*": [-17, 52, 81, 98, 100, 124, 125, 126, 151, 176, 185, 195, 203, 208, 243, 247, 257, 265, 306, 336, 379, 395, 431, 434, 449, 478, 495, 495, 501, 533, 564, 569, 599, 632, 651, 715], "ζ = 1": [56, 57, 59, 72, 106, 127, 131, 153, 159, 172, 182, 192, 205, 222, 225, 247, 261, 299, 313, 324, 388, 389, 432, 448, 450, 472, 482, 485, 498, 517, 562, 589, 600, 647, 654, 718]}, "(0, 0, ζ)": {"ζ = 0": [0, 0, 0, 67, 82, 123, 127, 147, 165, 176, 194, 199, 207, 219, 221, 241, 251, 280, 299, 326, 381, 387, 429, 435, 482, 486, 491, 509, 512, 523, 530, 566, 597, 633, 649, 691], "ζ = 1/4*": [29, 42, 75, 82, 86, 107, 148, 155, 170, 172, 176, 197, 198, 206, 245, 245, 245, 273, 284, 324, 393, 430, 435, 451, 484, 484, 488, 505, 510, 520, 565, 569, 597, 632, 658, 690], "ζ = 1/2": [54, 59, 74, 83, 120, 134, 142, 143, 151, 175, 176, 195, 201, 204, 239, 256, 257, 258, 266, 321, 412, 417, 441, 471, 483, 486, 500, 511, 522, 544, 565, 576, 598, 631, 670, 683]}}, "density_of_states": {"bin_width_cm-1": 40, "percent_of_modes": [0, 5, 8, 9, 11, 8, 7, 5, 1, 3, 6, 8, 7, 5, 4, 4, 5, 3]}, "mean_frequency_cm-1": 332, "mean_frequency_by_element_cm-1": {"Ca": 254, "Bi": 149, "Sn": 195, "O": 405}, "debye_temperature_of_the_mean_frequency_K": 637, "widest_gap_cm-1": 41, "branch_groups": [{"branches": 20, "range_cm-1": [0, 336], "kinetic_energy_percent": {"O": 44, "Bi": 29, "Sn": 14, "Ca": 13}}, {"branches": 15, "range_cm-1": [377, 676], "kinetic_energy_percent": {"O": 95}}, {"branches": 1, "range_cm-1": [683, 719], "kinetic_energy_percent": {"O": 98}}], "zero_point_energy_meV_per_atom": 61.8, "vibrational_free_energy_meV_per_atom": {"50 K": 62, "100 K": 60, "200 K": 49, "298 K": 31, "600 K": -61, "1000 K": -240}, "vibrational_entropy_J_per_K_mol_atoms": {"50 K": 1.6, "100 K": 5.7, "200 K": 14.2, "298 K": 21.3, "600 K": 36.5, "1000 K": 48.7}, "isochoric_heat_capacity_J_per_K_mol_atoms": {"50 K": 3.5, "100 K": 8.7, "200 K": 15.9, "298 K": 19.6, "600 K": 23.3, "1000 K": 24.3}, "isochoric_specific_heat_at_298_K_J_per_g_K": 0.334, "mean_on_site_force_constant_N_per_m": {"Ca": 181, "Bi": 406, "Sn": 354, "O": 184}, "rms_displacement_along_one_axis_at_298_K_Å": null, "rms_displacement_along_one_axis_at_0_K_Å": null, "rms_displacement_by_axis_at_298_K_Å": null}, "ground_state": {"method": "r²SCAN", "program": "dft", "energy_above_hull_meV_per_atom": 71, "magnetic_order": "none"}, "notes_on_the_results": {"notes": ["No mode is imaginary at the wavevectors that were calculated. Between them the interpolation dips to 32i cm⁻¹ in a few modes, which is probably its own error. Calculated directly at q = (0, 1/3, 0), where it gave 32i, the lowest mode is 28 cm⁻¹.", "The zone's boundary is listed only where a wave doubles the cell. The softest mode there has 82% of its kinetic energy on Bi and 10% on O, and moves the atoms mostly along b.", "The displacements are unsettled and may be far off, and the sums at 50 to 200 K are less sure than the rest, since they rest on the longest waves, which the interpolation makes too soft.", "It's calculated as a metal, without LO–TO splitting, so if the real crystal has a gap, the top of each band of modes may be too low.", "The dispersion's lines are in the reciprocal axes of the conventional cell, and run from Γ up to the wave that doubles the primitive cell. A point with * is interpolated, which is least sure for the lowest branches, and can make a real mode imaginary. On a superlattice under 10 Å across, a low mode with * can be off by half or more, as one was in our test of HfVGe. Here the interpolation may well make the lowest modes too soft."]}, "run_times": {"this_property": ["r²SCAN single point, 2 runs (12 atoms, 480 k-points): 24 to 26 s each on 4 vCPUs (Intel Xeon).", "r²SCAN single point, 60 runs: from 10 s (12 atoms, 480 k-points) to 7.3 min (72 atoms, 80 k-points) on 16 vCPUs, summing to 70 min.", "phonopy, phonon spectrum and thermal properties from given force constants (12 atoms): 1 s on 4 vCPUs (Intel Xeon).", "phonopy, phonon density of states from given force constants (12 atoms): 2 s on 4 vCPUs (Intel Xeon).", "phonopy, phonon dispersion from given force constants (12 atoms): 1 s on 4 vCPUs (Intel Xeon).", "Together these used 19 vCPU-hours."]}}